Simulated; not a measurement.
{"formula": "AlP3N3HBr4Cl6", "space_group": "P-1", "property": "Bader charges", "method": {"name": "r²SCAN+rVV10, with Bader's analysis of the density", "program": "our DFT code", "known_error": "In our tests on over 100 crystals, our DFT code's and VASP's mean charges of an element differed by 0.01 e in the median, and by about 0.3 e at most, in perchlorates, where our DFT code's match a calculation with all the electrons."}, "notes": ["Sites are numbered by element in the order of the structure's list, and are given only where an element's atoms differ by 0.05 e or more.", "A Bader charge is not an oxidation state: in a salt it's usually smaller, and in an alloy it also counts how the atoms share the space.", "Our own script averages the atoms' charges, and gives any maximum of the density on a bond between two like atoms of a non-metal or metalloid to those atoms.", "The remaining notes are on the crystal's structure and ground state.", "In a crystal of molecules, the gap in r²SCAN+rVV10 was typically 35 to 45% narrower than by G₀W₀ in our tests."], "caution": "The crystal's structure or ground state is in some doubt; see the notes after the results.", "values": {"mean_charges_e": {"Al": 2.36, "P": 3.37, "N": -2.07, "H": 0.51, "Br": -0.79, "Cl": -0.6}, "charges_of_unlike_sites_e": {"N1": -1.95, "N2": -2.13, "N3": -2.14}, "mean_basin_volumes_Å3": {"Al": 5.3, "P": 4.5, "N": 17.8, "H": 2.8, "Br": 42.4, "Cl": 31.5}}, "structure": {"cell": {"a": 7.617, "b": 9.842, "c": 12.335, "alpha": 84.59, "beta": 85.08, "gamma": 73.24}, "sites": [["Al", "2i", 0.1982, 0.2483, 0.1743], ["P", "2i", 0.1395, 0.2451, 0.6849], ["P", "2i", 0.4044, 0.3533, 0.7846], ["P", "2i", 0.4832, 0.2356, 0.582], ["N", "2i", 0.1998, 0.3255, 0.7821], ["N", "2i", 0.3031, 0.1845, 0.6023], ["N", "2i", 0.4804, 0.6753, 0.3259], ["H", "2i", 0.0967, 0.3744, 0.8377], ["Br", "2i", 0.029, 0.2573, 0.3394], ["Br", "2i", 0.0733, 0.1482, 0.05], ["Br", "2i", 0.1875, 0.4795, 0.1039], ["Br", "2i", 0.5013, 0.123, 0.1952], ["Cl", "2i", 0.0346, 0.0965, 0.7564], ["Cl", "2i", 0.07, 0.6148, 0.3844], ["Cl", "2i", 0.3039, 0.9324, 0.44], ["Cl", "2i", 0.3556, 0.5512, 0.8214], ["Cl", "2i", 0.5315, 0.2359, 0.9091], ["Cl", "2i", 0.5227, 0.6495, 0.5603]], "relaxed_in": "r²SCAN+rVV10", "starting_structure": "a calculated one from the Materials Cloud three-dimensional crystals database, as copied in the data set Massive Atomic Diversity"}, "ground_state": {"method": "r²SCAN+rVV10", "program": "our DFT code", "energy_above_hull_meV_per_atom": 13, "magnetic_order": "none"}, "notes_on_the_results": {"notes": ["The remaining notes are on the crystal's structure and ground state.", "The crystal's relaxation moved far from the starting structure."]}, "run_times": {"this_property": ["Our DFT code, r²SCAN+rVV10 single point with Bader charges (36 atoms, 60 k-points): 49 s on 16 vCPUs (Intel Xeon)."]}}